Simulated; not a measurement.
{"step": "Ta(CH3)3Cl2* → Ta(CH2)(CH3)2Cl2* + H*", "covered_by": "C2H5*, 7 in the cell, or 5.0 a nm²", "face": "Al₃Ta(110)", "about": "Part of a network of reactions for the thermal atomic layer deposition of Al3Ta on itself. The slab was cut from the crystal at rev-vdW-DF2's lattice (a = 3.846, c = 8.550 Å), and is 8.1 Å thick, with its lowest 57% of atoms held and Al outermost. In rev-vdW-DF2 it had the lowest surface energy of 23 endings of 9 low-index faces that aren't polar, each in its smallest cell, at chemical potentials midway between those of the film's equilibria with its two neighbouring solids. In rev-vdW-DF2's tests of this slab with Cl, CO and an adatom, a finer k-mesh than the energies' moved an energy of adsorption by up to 0.01 eV (0.7%), a wider cell (where the site was the same) by 0.01 eV (0.6%), and more held layers by 0.04 eV (2.3%), where the percentages are of those energies' mean size.", "method": "Plane-wave PAW DFT in our DFT code. rev-vdW-DF2 made the structures and vibrations, from starts that learned potentials proposed, and r²SCAN+rVV10, optB88-vdW and RPBE are single points on those structures. optB88-vdW is close kin to rev-vdW-DF2, so their agreement shows little. RPBE has no dispersion, so it binds large fragments too weakly, to the slab and to each other. A star marks what is adsorbed. Energies are electronic, with no zero-point energy unless they say so. PET-MAD ran with D3 dispersion. The slab is Al66Ta18, with its lowest 48 atoms held, in a cell of 1.40 nm² by 27.5 Å, with a dipole correction. Its k-mesh is 2×2 shifted for structures and 3×3 for energies, which are extrapolated from a Gaussian smearing of 0.2 eV. Each energy had a search for lower electronic states. rev-vdW-DF2's also tested for a magnet, and the other methods have spin only where it found one. In a bond or a structure the slab's atoms are marked (s) and the layer's (l), and z is from the slab's highest atom under the layer alone. Atoms count as bonded within 1.22 times the sum of their covalent radii plus 0.1 Å, and hollows of different stacking aren't told apart. Wavenumbers are with the slab held still, so by the reduced mass the stretch of a bond to one of its atoms is too low, by up to about half where that atom is much the lighter. The layer is held still too, so the stretch of a heavy atom's bond to one of its light atoms can be several times too low. The layer's copies are spectators, and whatever the equation names is added to them. Every structure has that same count, which stay whole on the slab but are arranged anew, and its energy is taken against the layer alone, as its own search arranged it, which needn't be the lowest way. What is added can squeeze the spectators into the rest of a small cell, which can cost more than on a wide face at this coverage. Only a metal atom that is added, bare or in a complex, may bond to spectators, and not if one of its ligands is their like. Any other bond to one counts as another species, and so as another step. Whether such a layer would form, or last at a process's temperature, isn't tested here. Each reactant and product is at its lowest found, in a cell of its own with the whole layer. But Ta(CH3)3Cl2* was sought by landing the free molecule, so a lower form may lie behind a barrier. A path may pass through such a form, and the values still count from the given one.", "the_layer_alone_in_rev-vdW-DF2": {"copies_by_their_bonds": {"C to 1 Al": 7}}, "search": "The learned potential PET-MAD began 18 scans and 40 guesses with the bonds half made, tried tops in 208 further arrangements of the spectators, and refined the lowest. DFT tried 3 of its lowest paths, and a lower one may exist. Moves between sites, of the spectators too, are taken to be faster than the step.", "known_errors": ["Against 15 barriers of small molecules on Ru, Rh, Ir and NiAl, derived from measurements (three are those of functionals that match molecular beams, one of them RPBE), the mean absolute error was 0.41 eV (46% of the mean size) in rev-vdW-DF2, 0.50 (55%) in r²SCAN+rVV10, 0.35 (39%) in optB88-vdW and 0.16 (18%) in RPBE. On average rev-vdW-DF2 put the 7 from the gas 0.56 eV (77%) too low, the 5 splittings on the surface 0.29 eV (31%) too low and the 3 recombinations 0.28 eV (22%) too high. In rev-vdW-DF2, 29 differences between them of over 0.2 eV (0.87 on average) were 58% off, and 86% had the right sign. So rev-vdW-DF2 missed our pass mark (0.2 eV and 25%, with differences under 50% off and 85% right in sign). RPBE met it. Trends between faces are barely tested. No measured case had a halogen, a precursor or a large ligand, or was on Mo or a silicide.", "In all 26 whole reactions that were checked against tabulated enthalpies (of metal halides, carbonyls and RuO₄), all four methods put the way from the gaseous precursor to the film too far uphill, by a mean 1.6 to 1.9 eV a molecule (47% to 57% of the mean size). Their spread doesn't show this error, and how it's shared among the steps is unknown.", "That check is of clean faces. Among spectators only two values were checked, water's binding among O on Ru and CO's barrier to burning among O on Rh (with 0.44 of a layer, against the measured 0.5), and the mean absolute error was 0.18 eV (20% of the mean size) in rev-vdW-DF2, 0.33 (37%) in r²SCAN+rVV10, 0.18 (21%) in optB88-vdW and 0.27 (30%) in RPBE. These are too few for a pass.", "A lower arrangement may exist. A fragment that is no step's reactant has seldom had such a start.", "Of 161 random states and tops on covered faces, a search twice as long from another seed found one lower by over 0.1 eV for 29 (18%), by 1.12 eV at most, and only a higher one for 25. It found one for 1 of the 2 that had none.", "In 14 random cases with no spin in the narrower cells, VASP's r²SCAN+rVV10 gave the saddles' heights over their two ends within 0.008 eV of this program's on average (1.0% of their mean size), and 0.04 eV at worst."], "outcome": "The top is a saddle that was converged on DFT's forces, with a negative curvature along its mode. DFT relaxations from its two sides gave the structures before and after it. Those could stop at 0.05 eV/Å, so either may be a shelf and no true minimum.", "top_above_the_reactants_eV": {"covered": {"rev-vdW-DF2": 2.04, "r²SCAN+rVV10": 1.99, "optB88-vdW": 2.13, "RPBE": 3.47, "range": "1.48 eV, 61% of their mean size (0.14 eV without RPBE)"}, "clean": {"r²SCAN+rVV10": 0.67, "optB88-vdW": 0.69, "RPBE": 1.32}}, "top_above_the_free_molecule_eV": {"covered": {"rev-vdW-DF2": 1.62, "r²SCAN+rVV10": 1.52, "optB88-vdW": 1.52, "RPBE": 3.73, "range": "2.21 eV, 105% of their mean size (0.10 eV without RPBE)", "signs": "agree"}, "clean": {"r²SCAN+rVV10": 0.1, "optB88-vdW": 0.03, "RPBE": 1.51}}, "rates": {"about": "By transition-state theory, at kT/h over the highest in free energy of the top and the two sides, with no tunnelling, diffusion or count of equivalent paths. Where two fragments meet, a constant is per site, and is to be multiplied by both coverages. The adsorbate's atoms vibrate harmonically on a rigid slab, with imaginary modes and those under 50 cm⁻¹ raised to that, which understates the entropy of what is loosely bound. They leave out the layer's own vibrations and the entropy of its arrangements. The products apart have no energy here, so no rise to them is counted.", "°C": [200, 300, 400], "forward": {"rev-vdW-DF2_zero_point_change_to_the_top_eV": -0.19, "rev-vdW-DF2_prefactor_over_the_top_at_300_°C_per_s": "2.1e+11", "log10_rate_constant_per_s": {"rev-vdW-DF2": [-8.5, -5.0, -2.6], "r²SCAN+rVV10": [-8.0, -4.6, -2.2], "optB88-vdW": [-9.4, -5.8, -3.2], "RPBE": [-23.7, -17.6, -13.3], "range": [15.7, 13.0, 11.1], "range_without_RPBE": [1.4, 1.2, 1.0]}}, "from_the_gas": {"about": "Of an ideal gas that is trapped at every collision, and then either leaves or takes this step, on 15 sites a nm². It assumes a free way to where the path begins, which may be a ready hole in the layer, so the real chance may be orders of magnitude lower.", "collisions_per_site_and_s_at_10_Pa": [4700.0, 4300.0, 3900.0], "log10_chance_per_collision_if_the_way_in_is_free": {"rev-vdW-DF2": [-21.8, -18.9, -16.8], "r²SCAN+rVV10": [-20.7, -18.0, -16.1], "optB88-vdW": [-20.8, -18.0, -16.1], "RPBE": [-44.3, -37.4, -32.6], "range": [23.6, 19.4, 16.5], "range_without_RPBE": [1.1, 0.9, 0.7]}}}, "in_rev-vdW-DF2": {"apart": {"Ta(CH3)3Cl2*": "it lies clear of the slab"}, "along_the_path": {"before": {"eV_against_the_top_on_the_structures_mesh": -1.29, "parting_C6–H8_Å": 1.1, "bonded": "no bond to the slab"}, "top": {"eV_against_the_top_on_the_structures_mesh": 0.0, "parting_C6–H8_Å": 1.63, "bonded": "C to 1 Al; H to 1 Al; Cl to 1 Al"}, "after": {"eV_against_the_top_on_the_structures_mesh": -1.22, "parting_C6–H8_Å": 3.49, "bonded": "C to 1 Al; H to 1 Al and 1 Ta; Cl to 1 Al"}}, "at_the_top": {"bonds_to_the_slab_Å": {"C6–Al(s)": [2.26], "H8–Al(s)": [1.81], "Cl15–Al(s)": [2.53]}, "own_bonds_Å": {"Ta1–C2": 2.16, "Ta1–C6": 2.07, "Ta1–C10": 2.13, "Ta1–Cl14": 2.32, "Ta1–Cl15": 2.45}, "bader_charge_e": -1.02, "bader_charges_e": {"Ta1": 2.2, "C2": -0.43, "C6": -0.86, "C10": -0.47, "Cl14": -0.56, "Cl15": -0.71}, "work_function_eV": {"the_layer_alone": 4.51, "with_it": 4.44}, "wavenumbers_cm-1": "1329i 26 44 53 74 86 90 125 128 139 159 199 213 226 235 267 315 345 376 451 523 532 577 595 624 637 644 671 852 1154 1168 1218 1267 1363 1366 1369 1385 2849 2884 2920 2992 3001 3006 3038 3049", "to_the_nearest_spectators_Å": ["H7–H(l) 1.86", "H9–H(l) 1.97", "H7–H(l) 2.05"], "structure_Å": "Ta1 0.00 0.00 3.66; C2 0.82 1.75 4.62; H3 0.09 2.30 5.23; H4 1.37 2.45 3.98; H5 1.56 1.29 5.32; C6 -1.02 -0.08 1.86; H7 -1.83 -0.83 1.86; H8 -0.16 -0.62 0.59; H9 -1.46 0.95 1.87; C10 0.66 -1.82 4.55; H11 1.53 -2.25 4.04; H12 0.94 -1.59 5.59; H13 -0.15 -2.56 4.57; Cl14 -1.87 0.08 5.02; Cl15 1.97 0.26 2.22; Al(s) -1.21 0.56 -0.30; Al(s) 1.62 0.53 -0.27; H(l) -2.86 -2.38 1.84; H(l) -1.89 2.86 2.12; H(l) -3.69 -0.20 2.43"}}, "notes": ["Ta(CH3)3Cl2* is bound differently on the clean face (Cl to 1 Al), so the two faces' values are of unlike states.", "In RPBE the reactant lies above the free molecule at this structure, so barriers and rates from that state mean little there."], "run_times": ["a search for a fragment's layers with the learned potential PET-MAD (210 atoms): 9,324 s on 16 vCPUs (AMD EPYC).", "anneals by molecular dynamics, and relaxations with a learned potential, and not DFT (133 atoms): 137 s on one shared H100.", "relaxations with a learned potential, and not DFT (133 atoms): 3 s on one shared H100.", "rev-vdW-DF2 relaxation of a slab in our DFT code, 5 runs (133 atoms): 172 to 343 s each on 16 vCPUs (AMD EPYC, Intel Xeon).", "rev-vdW-DF2 single point on a slab in our DFT code, with a search for lower electronic states, 3 runs (133 to 148 atoms): 45 to 528 s each on 16 vCPUs (AMD EPYC, Intel Xeon).", "a search for a fragment's poses with the learned potential PET-MAD (99 atoms): 643 s on 16 vCPUs (AMD EPYC).", "a search for a step's saddles with the learned potential PET-MAD, 2 runs (99 to 148 atoms): 1,240 to 3,893 s each on 16 vCPUs (AMD EPYC, Intel Xeon).", "a search for a fragment's poses among spectators with the learned potential PET-MAD (148 atoms): 1,528 s on 16 vCPUs (Intel Xeon).", "rev-vdW-DF2 search for a saddle and its ends in our DFT code, with the learned potential PET-MAD choosing the steps (148 atoms): 2,295 s on 16 vCPUs (Intel Xeon).", "r²SCAN+rVV10 single point on a slab in our DFT code, with a search for lower electronic states, 2 runs (133 to 148 atoms): 201 to 254 s each on 16 vCPUs (AMD EPYC, Intel Xeon).", "optB88-vdW single point on a slab in our DFT code, with a search for lower electronic states, 2 runs (133 to 148 atoms): 110 to 138 s each on 16 vCPUs (AMD EPYC, Intel Xeon).", "RPBE single point on a slab in our DFT code, with a search for lower electronic states, 2 runs (133 to 148 atoms): 65 to 99 s each on 16 vCPUs (AMD EPYC, Intel Xeon).", "rev-vdW-DF2 force constants of an adsorbate by finite differences in our DFT code, 3 runs (148 atoms): 808 to 879 s each on 16 vCPUs (AMD EPYC, Intel Xeon)."]}